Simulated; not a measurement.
{"formula": "TiRuTe", "space_group": "F-43m", "property": "dielectric response", "method": {"name": "r²SCAN perturbation theory, at 0 K", "program": "dft"}, "notes": ["In our tests on crystals that have gaps under 1.5 eV and no Pb or Bi, the electronic permittivity was up to 40% off.", "The indices and the reflectance, at normal incidence, hold well below the gap and above the vibrations, and the polarisability is by Clausius and Mossotti's relation.", "The listed frequencies are harmonic, at Γ and transverse, with each degenerate set given once. Stability away from Γ wasn't calculated.", "The static permittivity is for a cell that keeps its shape, so it leaves out any part from a piezoelectric strain.", "The values leave out spin–orbit coupling."], "caution": "Some of these results are doubtful; see the notes after them.", "values": {"static_permittivity": 29.3, "electronic_permittivity": 17.2, "ionic_permittivity": 12.1, "refractive_index": 4.15, "principal_refractive_indices": [4.147, 4.147, 4.147], "birefringence": 0.0, "reflectance_below_the_gap": 0.374, "electronic_polarisability_Å3_per_formula_unit": 11.4, "static_permittivity_tensor": [[29.3, 0, 0], [0, 29.3, 0], [0, 0, 29.3]], "electronic_permittivity_tensor": [[17.2, 0, 0], [0, 17.2, 0], [0, 0, 17.2]], "born_charges_e": [{"site": "Ti", "mean": 3.61}, {"site": "Ru", "mean": -6.46}, {"site": "Te", "mean": 2.85}], "infrared_active_frequencies_cm-1": [207, 232], "permittivity_that_each_adds": [0.54, 11.6], "other_optical_frequencies_cm-1": [], "highest_polar_longitudinal_frequency_cm-1": 302}, "structure": {"cell": {"a": 6.103}, "sites": [["Ti", "4a", 0, 0, 0], ["Ru", "4c", 0.25, 0.25, 0.25], ["Te", "4b", 0.5, 0.5, 0.5]], "relaxed_in": "r²SCAN", "starting_structure": "a calculated one from the Open Quantum Materials Database"}, "ground_state": {"method": "r²SCAN", "program": "dft", "energy_above_hull_meV_per_atom": 40, "magnetic_order": "none"}, "notes_on_the_results": {"notes": ["The k-mesh may be coarse for the vibrations. It wasn't refined further, since a small error in their forces would change the static permittivity by under 4%.", "Of the 12.1 that the ions add to the mean permittivity, 11.6 comes from the vibration at 232 cm⁻¹ (kinetic energy 52% Ti and 46% Ru). The lowest vibration that adds 0.1 or more is at 207 cm⁻¹ (51% Te, 31% Ti and 18% Ru), and adds 0.54. The polar vibrations' mean frequency, weighted by what each adds and taken over inverse squares, is 231 cm⁻¹.", "The lowest optical vibration's kinetic energy is 51% Te, 31% Ti and 18% Ru, and the highest one's 52% Ti and 46% Ru.", "The remaining notes are on the crystal's structure and ground state.", "Without spin–orbit coupling, a narrow gap in r²SCAN of a compound of Sb, Te, Hg or Tl can be too wide as well as too narrow."], "on_the_method": {"known_error": "In our tests against measurements, in r²SCAN, electronic permittivities over 5, in transition metals' compounds, were typically 16% too high (12 crystals), and static ones from 20 to 40 were 16% off (20, mostly measured at room temperature)."}}, "run_times": {"this_property": ["r²SCAN DFPT Γ-point phonons, permittivity and Born charges with their ground state (3 atoms, 7×7×7 k-mesh, further k-points of its own for the field's response): 20 s on 4 vCPUs (Intel Xeon)."]}}